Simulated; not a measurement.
{"formula": "Ti2BiN", "space_group": "P6_3/mmc", "property": "Bader charges", "method": {"name": "r²SCAN, with Bader's analysis of the density", "program": "our DFT code", "known_error": "In our tests on over 100 crystals, our DFT code's and VASP's mean charges of an element differed by 0.01 e in the median, and by about 0.3 e at most, in perchlorates, where our DFT code's match a calculation with all the electrons."}, "notes": ["A Bader charge is not an oxidation state: in a salt it's usually smaller, and in an alloy it also counts how the atoms share the space.", "Our own script averages the atoms' charges, and gives any maximum of the density on a bond between two like atoms of a non-metal or metalloid to those atoms.", "Electrons between the atoms, as in an electride, count as an atom's unless the density has a maximum there.", "The values leave out spin–orbit coupling."], "values": {"mean_charges_e": {"Ti": 1.39, "Bi": -0.83, "N": -1.95}, "mean_basin_volumes_Å3": {"Ti": 10.3, "Bi": 28.1, "N": 12.8}}, "structure": {"cell": {"a": 3.3, "c": 13.049}, "sites": [["Ti", "4f", "1/3", "2/3", 0.5734], ["Bi", "2c", "1/3", "2/3", 0.25], ["N", "2a", 0, 0, 0]], "relaxed_in": "r²SCAN", "starting_structure": "a calculated one from the Open Quantum Materials Database"}, "ground_state": {"method": "r²SCAN", "program": "our DFT code", "energy_above_hull_meV_per_atom": 137, "magnetic_order": "none"}, "run_times": {"this_property": ["Our DFT code, r²SCAN single point with Bader charges (8 atoms, 900 k-points): 12 s on 4 vCPUs (AMD EPYC)."]}}